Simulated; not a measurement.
{"formula": "(NH4)2NaInF6", "space_group": "Fm-3m", "property": "Seebeck coefficient against doping and temperature", "of": {"carriers": "holes"}, "method": {"name": "Boltzmann equation at a constant relaxation time, on HSE06's bands with spin–orbit coupling", "program": "The DFT code and BoltzTraP2 26.3.1", "known_error": "In our only tests with gaps over 1 eV in r²SCAN, on three oxides and TiCoSb, whose gaps reach 2.2 eV, it fell short of all 14 measured coefficients, typically by a third. Our tests had bands that were fitted to HSE06's levels at fewer k-points."}, "notes": ["Each mass is that of one parabolic band with as many holes and the same conductivity or Seebeck coefficient.", "While one sign of carrier conducts, the coefficient depends on how the relaxation time changes with energy, and not on its length. The second set of values has scattering in proportion to the density of states, which in doped crystals missed measurements by more, nearly always falling short, and sometimes had the wrong sign.", "Doping only moves the Fermi level in the static crystal's bands, which is crude at 10²¹ per cm³. Phonon drag and polarons are left out, and whether the crystal can be so doped or so heated isn't calculated.", "The remaining notes are on the crystal's structure and ground state.", "The gap in r²SCAN is typically 20 to 30% too narrow, by our tests."], "caution": "Some of these results are doubtful; see the notes after them.", "structure": {"cell": {"a": 8.571}, "sites": [["Na", "4a", 0, 0, 0], ["In", "4b", 0.5, 0.5, 0.5], ["N", "8c", 0.25, 0.25, 0.25], ["H", "32f", 0.1812, 0.1812, 0.1812], ["F", "24e", 0.2569, 0, 0]], "relaxed_in": "r²SCAN", "starting_structure": "a calculated one from the Materials Project"}, "values": {"net_doping_per_cm3": [1e+18, 1e+19, 1e+20, 1e+21], "seebeck_coefficient_microvolt_per_K": {"300 K": [878, 680, 481, 285], "600 K": [936, 738, 540, 341], "900 K": [958, 760, 561, 362]}, "seebeck_coefficient_with_scattering_by_density_of_states_microvolt_per_K": {"300 K": [856, 658, 461, 275], "600 K": [947, 748, 550, 353], "900 K": [965, 766, 568, 369]}, "conductivity_over_relaxation_time_1e18_per_ohm_m_s": {"300 K": [0.0025, 0.025, 0.25, 2.5], "600 K": [0.0022, 0.022, 0.22, 2.2], "900 K": [0.0021, 0.021, 0.21, 2.1]}, "fermi_level_below_the_valence_band_top_eV": {"300 K": [-0.2, -0.14, -0.08, -0.02], "600 K": [-0.46, -0.34, -0.22, -0.1], "900 K": [-0.72, -0.54, -0.36, -0.18]}, "conductivity_mass_in_electron_masses": {"300 K": [11, 11, 11, 11], "600 K": [13, 13, 13, 13], "900 K": [13, 13, 13, 13]}, "seebeck_mass_in_electron_masses": {"300 K": [20, 20, 20, 20], "600 K": [15, 15, 15, 15], "900 K": [12, 12, 12, 12]}, "highest_power_factor_over_relaxation_time_1e10_W_per_m_K2_s": {"300 K": 20, "600 K": null, "900 K": null}, "doping_at_that_power_factor_per_cm3": {"300 K": 1e+21, "600 K": null, "900 K": null}, "seebeck_coefficient_at_that_power_factor_microvolt_per_K": {"300 K": 285, "600 K": null, "900 K": null}, "gap_of_these_bands_eV": 7.56}, "ground_state": {"method": "r²SCAN", "program": "dft", "energy_above_hull_meV_per_atom": 7, "magnetic_order": "none"}, "notes_on_the_results": {"notes": ["The holes are so heavy that they may hop rather than move in bands, which the calculation assumes.", "HSE06's levels were calculated at every k-point. A rough fit to them, from r²SCAN's bands, served only to choose the first of those k-points.", "The bands have a gap of 7.56 eV, against a gap of 6.17 eV in r²SCAN with spin–orbit coupling.", "Within 0.3 eV of their top, the valence bands have maxima at L (4 valleys), at L (4 valleys, 0.03 eV lower), at Γ (one valley, 0.05 eV lower), at Γ (one valley, shared by 3 bands, 0.09 eV lower) and further off at other points. Valleys with a barrier of under 15 meV between them count as one. Where two bands cross, the interpolation can make the crossing look like a valley.", "The sums count the calculated bands' states within 1.2 eV of the band edges, with BoltzTraP2's limit on the Fermi function's argument (fd._FD_XMAX) set to 60. For the second set, our script finds the mean squared velocity at each energy in bins of 0.005 meV, on up to eight randomly shifted k-meshes.", "BoltzTraP2 interpolated the bands from 52 k-points that symmetry leaves distinct, and misses further points near the edges by about 3 meV. As a check, the sums were repeated with those further points in the interpolation, with other random shifts. That changes the given tables of Seebeck coefficients and conductivities by 10% or less, with a coefficient's size taken as at least 86 μV/K and at most 500. Any that it changes by over 10%, or doesn't give, is null, as is an axis's coefficient wherever its conductivity is. So is any mass or power factor that rests on one, or itself changes by over 10%, or whose best doping isn't settled.", "The highest power factor is sought among the dopings of 10¹⁷ to 10²¹ per cm³ that give the coefficient the carriers' own sign, and leave the Fermi level within 0.5 eV of the gap. At 300 K it is still rising at one of those limits."]}, "run_times": {"this_property": ["r²SCAN+SOC single point with band energies, 4 runs (18 atoms, 4×4×4 k-mesh): from 7 s (bands at 16 k-points) to 18 s (bands at 57 k-points) on 16 vCPUs, summing to 46 s.", "r²SCAN+SOC single point with band energies (18 atoms, 4×4×4 k-mesh, bands at 4 k-points): 20 s on 4 vCPUs (Intel Xeon).", "Gaussian-process model of a hybrid's correction to the bands, 4 runs: 2 to 3 s each on 4 vCPUs (AMD EPYC), summing to 10 s.", "HSE06+SOC single point with band energies, 3 runs (18 atoms, 3×3×3 k-mesh, light settings): from 39 s (bands at 20 k-points) to 85 s (bands at 26 k-points) on 16 vCPUs, summing to 3.0 min.", "HSE06+SOC single point with band energies (18 atoms, 3×3×3 k-mesh, bands at 94 k-points, light settings): 5.0 min on 16 vCPUs (Intel Xeon).", "BoltzTraP2, band interpolation and Boltzmann transport, 2 runs (18 atoms, 15 bands): 39 s (52 irreducible k-points) and 41 s (88 irreducible k-points) on 4 vCPUs (AMD EPYC).", "BoltzTraP2, band interpolation and search for valleys (18 atoms, 15 bands, 52 irreducible k-points): 4 s on 4 vCPUs (AMD EPYC).", "Together these used 2.4 vCPU-hours."]}}